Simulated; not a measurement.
{"formula": "Ga2SbTe4Cl7", "space_group": "P2_1/c", "property": "refractive index and optical absorption", "method": {"name": "r²SCAN+rVV10 by independent particles, moved to HSE06's gap, without excitons, local fields, phonons or spin–orbit coupling", "program": "dft", "known_error": "In our tests on 54 crystals with direct gaps over 1.2 eV, it missed the refractive index measured below the gap by 3% on average, while Abbe numbers were about a quarter too high, and absorption near the edge was often only half the measured."}, "notes": ["Local fields would lower the index and the absorption most for light polarised perpendicular to its chains. If p, d or f levels of Sb and Te form a band edge, spin–orbit coupling mixes them, which can shrink the spread between polarisations.", "The onsets share the error of HSE06's gap. In our tests on 150 semiconductors to which it gave 1 to 4 eV, HSE06 missed the measured gap by 0.3 eV on average, and was up to about 1 eV too narrow in ionic ones.", "The remaining notes are on the crystal's structure and ground state.", "The gap of a halide in r²SCAN+rVV10 is typically 25 to 35% too narrow, by our tests.", "With spin–orbit coupling a gap in r²SCAN+rVV10 is usually too narrow, so it needn't be nearer the real one than the gap without."], "caution": "Some of these results are doubtful; see the notes after them.", "structure": {"cell": {"a": 7.184, "b": 18.943, "c": 14.099, "beta": 115.84}, "sites": [["Ga", "4e", 0.0699, 0.221, 0.2631], ["Ga", "4e", 0.2676, 0.6468, 0.9509], ["Sb", "4e", 0.1779, 0.0191, 0.9125], ["Te", "4e", 0.1015, 0.6034, 0.5064], ["Te", "4e", 0.4491, 0.016, 0.2603], ["Te", "4e", 0.4669, 0.6145, 0.6874], ["Te", "4e", 0.492, 0.0818, 0.0961], ["Cl", "4e", 0.0038, 0.083, 0.6313], ["Cl", "4e", 0.0096, 0.1123, 0.2868], ["Cl", "4e", 0.1926, 0.2176, 0.9062], ["Cl", "4e", 0.2351, 0.2365, 0.169], ["Cl", "4e", 0.2608, 0.7378, 0.838], ["Cl", "4e", 0.2953, 0.6998, 0.0915], ["Cl", "4e", 0.4527, 0.0924, 0.527]], "relaxed_in": "r²SCAN+rVV10", "starting_structure": "a measured one from the Crystallography Open Database"}, "values": {"refractive_index_at_long_wavelengths": 2.42, "electronic_permittivity": 5.87, "refractive_index_at_589_nm": 2.69, "refractive_index_at_589_nm_by_polarisation": {"along b": 2.61, "at 41° from c": 2.66, "at 15° from a": 2.85}, "birefringence_at_long_wavelengths": 0.273, "birefringence_at_589_nm": 0.238, "abbe_number": null, "onset_of_direct_absorption_at_1_per_μm_eV": 1.92, "onset_above_band_gap_eV": 0.02, "onset_of_direct_absorption_at_10_per_μm_eV": 1.99, "direct_absorption_at_589_nm_per_μm": 6.1, "efficiency_of_an_ideal_solar_cell_0.5_μm_thick_by_direct_absorption_percent": 24.3}, "ground_state": {"method": "r²SCAN+rVV10", "program": "dft", "energy_above_hull_meV_per_atom": 0, "magnetic_order": "none"}, "notes_on_the_results": {"notes": ["Every transition is moved up by 0.42 eV, which makes the least direct gap 1.91 eV, as in HSE06. That is also its band gap.", "The transition across r²SCAN+rVV10's least direct gap, at Γ, is allowed: its Kane energy 2|p|²/m is 1.32 eV, as a mean over polarisations. That is summed over the 2 transitions within about 0.03 eV of the lowest. Another strong transition lies only 0.09 eV higher, and isn't counted.", "Some polarisation reaches 1 per μm at 1.91 eV, and at 2.15 eV all of them do, a spread of 0.24 eV. The first polarisation lies along a and the last along b, 90° apart.", "Up to 9 eV, the mean ε₂, smoothed by 0.1 eV, has peaks of 3.4 at 2.4 eV and 6.8 at 4.7 eV.", "Light of 589 nm lies above the direct gap, so the index there is the real part of a complex one, which we haven't tested and which can change fast with the wavelength. The mean index doesn't rise from 656 nm to 486, where it is 2.95 and 2.57, so it has no Abbe number.", "Sunlight (AM1.5G) offers 16.7 mA/cm² above the band gap of 1.91 eV, of which a film 500 nm thick on a mirror, with no reflection at its front, absorbs 16.4. With only the radiative loss of a perfect absorber with that gap, a film's efficiency would be 24.3%.", "Spin–orbit coupling, which is left out, narrows the least direct gap by 0.20 eV, and may move the onsets by as much. The absorption at 589 nm could then be much stronger.", "The remaining notes are on the crystal's structure and ground state.", "The ground state's band edges weren't searched for again with spin–orbit coupling, so its gap with that may be too wide."]}, "run_times": {"this_property": ["HSE06 single point with band energies (56 atoms, 4 k-points, bands at 3 k-points): 2.4 min on 32 vCPUs (Intel Xeon).", "r²SCAN+rVV10 single point with independent-particle optics (56 atoms, 12 k-points, 6-point k-mesh for the optics, 607 bands, k·p interpolation between the k-points): 76 s on 16 vCPUs (AMD EPYC).", "r²SCAN+rVV10 single point with independent-particle optics (56 atoms, 12 k-points, 1 k-point for the optics, 88 empty bands): 2.8 min on 16 vCPUs (Intel Xeon).", "Together these used 2.3 vCPU-hours."]}}